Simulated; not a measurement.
{"formula": "BOS", "space_group": "P1", "property": "dielectric response", "method": {"name": "r²SCAN perturbation theory for the field, and r²SCAN+rVV10 finite displacements for the vibrations, at 0 K", "program": "dft", "known_error": "In our tests against measurements, in r²SCAN, electronic permittivities of main-group and closed-shell compounds were typically 4% too high (65 crystals), and static ones under 20 were 4% off (85, mostly measured at room temperature)."}, "notes": ["In our tests on crystals that have gaps under 1.5 eV and no Pb or Bi, the electronic permittivity was up to 40% off.", "The indices and the reflectance, at normal incidence, hold well below the gap and above the vibrations, and the polarisability is by Clausius and Mossotti's relation. A single permittivity is a mean over directions, and the single index and the reflectance follow from the mean electronic permittivity. The principal indices are listed lowest first, and the birefringence is their spread.", "Tensors have x along a and y in the plane of a and b, and a Born tensor is that of the atom at its site's listed position, with a row for each direction of the field. An element's sites are numbered in the structure's order.", "The listed frequencies are harmonic, at Γ and transverse, with each degenerate set given once. Stability away from Γ wasn't calculated.", "The static permittivity is for a cell that keeps its shape, so it leaves out any part from a piezoelectric strain.", "The remaining notes are on the crystal's structure and ground state.", "The gap in r²SCAN+rVV10 is typically 20 to 30% too narrow, by our tests."], "values": {"static_permittivity": 4.81, "electronic_permittivity": 4.05, "ionic_permittivity": 0.76, "refractive_index": 2.01, "principal_refractive_indices": [1.638, 1.817, 2.48], "birefringence": 0.842, "reflectance_below_the_gap": 0.113, "electronic_polarisability_Å3_per_formula_unit": 5.3, "static_permittivity_tensor": [[7.42, 0.08, 0.03], [0.08, 3.57, -0.47], [0.03, -0.47, 3.44]], "electronic_permittivity_tensor": [[6.15, 0.07, 0.05], [0.07, 3.01, -0.31], [0.05, -0.31, 2.98]], "born_charges_e": [{"site": "B1", "mean": 2.04, "tensor": [[2.92, 0.46, -0.61], [0.06, 1.49, -0.57], [-0.11, -0.66, 1.71]]}, {"site": "B2", "mean": 2.01, "tensor": [[2.92, -0.5, 0.57], [-0.1, 1.44, -0.76], [0.08, -0.63, 1.66]]}, {"site": "O1", "mean": -1.62, "tensor": [[-2.59, -0.07, -0.06], [-0.13, -1.0, 0.43], [-0.08, 0.44, -1.26]]}, {"site": "O2", "mean": -1.83, "tensor": [[-3.44, 0.05, 0.04], [0.14, -0.93, 0.34], [0.08, 0.33, -1.12]]}, {"site": "S1", "mean": -0.29, "tensor": [[0.11, -0.61, 0.91], [-0.05, -0.45, 0.31], [0.09, 0.21, -0.54]]}, {"site": "S2", "mean": -0.31, "tensor": [[0.08, 0.68, -0.86], [0.09, -0.55, 0.24], [-0.06, 0.29, -0.45]]}], "infrared_active_frequencies_cm-1": [107, 137, 267, 285, 373, 457, 493, 534, 570, 583, 743, 1106, 1173, 1258, 1356], "permittivity_that_each_adds": [0.02, 0.01, 0.0, 0.02, 0.04, 0.0, 0.01, 0.0, 0.02, 0.1, 0.03, 0.19, 0.01, 0.32, 0.0], "other_optical_frequencies_cm-1": [], "highest_polar_longitudinal_frequency_cm-1": 1358}, "structure": {"cell": {"a": 4.812, "b": 4.706, "c": 5.121, "alpha": 68.97, "beta": 62.82, "gamma": 60.17}, "sites": [["B", "1a", 0, 0, 0], ["B", "1a", 0.4786, 0.0149, 0.0119], ["O", "1a", 0.2384, 0.8828, 0.1325], ["O", "1a", 0.7378, 0.8992, 0.1175], ["S", "1a", 0.0418, 0.3158, 0.6628], ["S", "1a", 0.4351, 0.3567, 0.6954]], "relaxed_in": "r²SCAN+rVV10", "starting_structure": "a calculated one from the Alexandria database"}, "ground_state": {"method": "r²SCAN+rVV10", "program": "dft", "energy_above_hull_meV_per_atom": 86, "magnetic_order": "none"}, "notes_on_the_results": {"notes": ["Of the 0.76 that the ions add to the mean permittivity, 0.32 comes from the vibration at 1258 cm⁻¹ (kinetic energy 56% B and 44% O), 0.19 from that at 1106 cm⁻¹ (72% B and 26% O) and 0.10 from that at 583 cm⁻¹ (64% B and 30% O). The polar vibrations' mean frequency, weighted by what each adds and taken over inverse squares, is 745 cm⁻¹. That leaves out those under 285 cm⁻¹, which together add only 0.03.", "The lowest optical vibration's kinetic energy is 96% S, and the highest one's 92% B."]}, "run_times": {"this_property": ["r²SCAN+rVV10 finite-difference Γ-point phonons with their ground state (6 atoms, 180 k-points): 60 s on 16 vCPUs (Intel Xeon).", "r²SCAN DFPT permittivity and Born charges with their ground state (6 atoms, 180 k-points, further k-points of its own for the field's response): 66 s on 16 vCPUs (Intel Xeon).", "Together these used 34 vCPU-minutes."]}}